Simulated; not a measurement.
{"formula": "Ca3Ti2O7", "space_group": "Cmc2_1", "property": "core-level binding energy in X-ray photoemission", "of": {"line": "Ti 2p3/2"}, "method": {"name": "HSE06 without the valence electrons' spin–orbit coupling, with a core electron taken out of one atom in a supercell of 96 atoms, and the valence electrons relaxed (ΔSCF)", "program": "dft", "known_error": "In our tests without moments, this calculation in HSE06 missed 25 measured lines of B to Ti by 0.45 eV on average, mostly on the low side."}, "notes": ["The hole leaves the supercell charged. The DFT code adds 0.41 eV for its periodic images, with the electrons' permittivity of 4.8 to 4.9 that it gives in r²SCAN.", "Counted from the valence band's top, an energy tells as much of that top as of the atom's charge, and a spectrum that is counted from the Fermi level would lie higher.", "The energies are the calculation's own, with no measured line to set their scale. In the supercell, the DFT code's search for a lower state of the electrons was off. Satellites, vibrations and surfaces are left out.", "The remaining notes are on the crystal's structure and ground state.", "The gap in r²SCAN is typically 20 to 30% too narrow, by our tests."], "structure": {"cell": {"a": 19.387, "b": 5.406, "c": 5.451}, "sites": [["Ca", "4a", 0, 0.2463, 0], ["Ca", "8b", 0.1876, 0.2415, 0.076], ["Ti", "8b", 0.0996, 0.2499, 0.5438], ["O", "4a", 0, 0.3214, 0.5517], ["O", "8b", 0.0843, 0.0388, 0.2446], ["O", "8b", 0.1121, 0.4601, 0.8241], ["O", "8b", 0.1976, 0.1862, 0.5164]], "relaxed_in": "r²SCAN", "starting_structure": "a calculated one from the Materials Project"}, "values": {"binding_energy_from_the_valence_band_top_eV": 455.09, "counted_from": "the valence band's top"}, "ground_state": {"method": "r²SCAN", "program": "dft", "energy_above_hull_meV_per_atom": 11, "magnetic_order": "none"}, "notes_on_the_results": {"notes": ["The same calculation in plain r²SCAN gives 457.88 eV. Part of that difference is the core's own, and alike in all of the element's crystals."]}, "run_times": {"this_property": ["HSE06 single point (24 atoms, 16 k-points): 57 s on 16 vCPUs (AMD EPYC).", "r²SCAN DFPT permittivity and Born charges with their ground state (24 atoms, 72 k-points): 2.2 min on 16 vCPUs (AMD EPYC).", "pydefect, image-charge correction: 2 s on 4 vCPUs (AMD EPYC).", "HSE06 ΔSCF core-level binding energy from a ground state and a spin-polarised core-hole run (96 atoms, 4 k-points): 57 min on 32 vCPUs (AMD EPYC).", "r²SCAN single point (24 atoms, 16 k-points): 5 s on 4 vCPUs (AMD EPYC).", "r²SCAN ΔSCF core-level binding energy from a ground state and a spin-polarised core-hole run (96 atoms, 4 k-points): 94 s on 16 vCPUs (AMD EPYC).", "Together these used 32 vCPU-hours."]}}